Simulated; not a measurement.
{"formula": "KOH", "space_group": "P2_1/c", "property": "relaxed structure and ground state", "method": {"name": "B3LYP", "program": "dft", "in_general": "The crystal is relaxed with density functional theory in a plane-wave PAW code, using B3LYP, a hybrid functional that was fitted to molecules, with a fifth of exact exchange, with spin. DFT starts from a learned potential's guess (PET-MAD or PET-OMat) where that lies near the starting structure, and from the starting structure too where the guess goes far. A few collinear magnetic orders are tried wherever a moment survives, and the relaxation keeps the starting symmetry unless such an order lowers it. All this is at 0 K, for perfectly ordered crystals, without zero-point energy, spin–orbit coupling, a Hubbard U or long-range dispersion forces. Here r²SCAN relaxes each crystal first and searches its magnetic orders. B3LYP then relaxes it again on a coarser k-mesh, and its energy is corrected to the usual mesh by the change that r²SCAN shows between the two. In HSE06, where we tested it, that leaves an error of about 2 meV per atom in an insulator, and up to 20 in a metal. Where both functionals give a crystal no moments and a gap of over 0.15 eV, and r²SCAN shows that the coarser mesh displaces its structure, that is corrected in the same way.", "caveats": ["When hot, KOH is cubic, with its OH ions oriented at random. This is an ordered monoclinic form."]}, "caution": "Some of these results are doubtful; see the notes after them.", "structure": {"cell": {"a": 6.064, "b": 3.99, "c": 8.056, "beta": 114.46}, "sites": [["K", "4e", 0.2121, 0.2406, 0.4389], ["O", "4e", 0.2762, 0.7212, 0.2226], ["H", "4e", 0.4133, 0.6463, 0.7312]], "relaxed_in": "B3LYP", "starting_structure": "a measured one, of the deuterated compound, from the Crystallography Open Database", "before_relaxation": {"space_group": "P2_1/c", "cell": {"a": 5.903, "b": 3.942, "c": 7.922, "beta": 113.95}, "sites": [["K", "4e", 0.205, 0.243, 0.441], ["O", "4e", 0.266, 0.736, 0.211], ["H", "4e", 0.431, 0.639, 0.737]]}}, "values": {"volume_Å3_per_atom": 14.79, "density_g_per_cm3": 2.1, "formation_energy_eV_per_atom": -1.418, "band_gap_eV": 5.63, "least_direct_gap_eV": 5.63, "magnetic_order": "none"}, "measured": ["Measured at an unlisted temperature: a = 5.903 Å, b = 3.942 Å, c = 7.922 Å and β = 113.95° (Mach et al., Zeitschrift für anorganische und allgemeine Chemie 553, 187, 1987; COD 1538672). That crystal had deuterium in place of hydrogen. The relaxed volume is 5.3% larger. In the measured cell, the relaxed fractional coordinates put every atom within 0.11 Å of its measured place."], "notes_on_the_results": {"notes": ["Relaxed KOH: space group P2_1/c, 12 atoms in the primitive cell, 14.79 Å³ per atom, 2.10 g/cm³", "Neighbours: K has 6 O at 2.70 to 3.18 Å [KO₆ octahedron, uneven bonds, angles 63 to 103°]. O has 1 H at 0.96 Å and 6 K at 2.70 to 3.18 Å. H has 1 O at 0.96 Å, and faces 1 O at 2.29 Å (O–H···O 172°). The shortest K–K distance is 3.66 Å.", "The strongest bonds, judged by their lengths, form layers, but the longer bonds between those add up to enough for the network to count as three-dimensional. They wouldn't if all were about 0.1 Å longer, so calling it three-dimensional says little about how firmly the layers hold.", "DFT ends in this structure both from the starting structure and from a learned potential's guess. Those two relaxations were in r²SCAN, from whose result B3LYP went on.", "Formation energy: −1.418 eV per atom, from bcc K (space group Im-3m), O₂ molecules and H₂ molecules.", "Magnetism: no moments.", "r²SCAN had relaxed the crystal to 13.59 Å³ per atom.", "Band gap (B3LYP): 5.63 eV, direct, at Γ. On this structure r²SCAN's gap is 4.27 eV, and direct."]}, "run_times": {"this_calculation": ["r²SCAN single point, 5 runs (12 atoms): from 4 s (24 k-points) to 16 s (60 k-points, spin-polarised) on 4 vCPUs, summing to 53 s.", "r²SCAN relaxation, 3 runs (12 atoms): from 20 s (36 k-points, 7 steps) to 30 s (60 k-points, 15 steps) on 4 vCPUs, summing to 72 s.", "B3LYP relaxation, 2 runs (12 atoms, 24 k-points): 31 s (2 steps) and 3.9 min (21 steps) on 16 vCPUs (AMD EPYC).", "r²SCAN single point with band energies (12 atoms, 50 k-points, bands at 112 k-points): 3 s on 16 vCPUs (AMD EPYC).", "r²SCAN single point with band energies (12 atoms, 50 k-points, bands at 5 k-points): 5 s on 4 vCPUs (Intel Xeon).", "B3LYP single point (12 atoms, 45 k-points): 19 s on 16 vCPUs (Intel Xeon).", "Together these used 85 vCPU-minutes."]}}